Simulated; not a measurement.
{"formula": "Sc5Al2Sb", "space_group": "I4/mcm", "property": "magnetic ground state among collinear orders", "method": {"name": "r²SCAN", "program": "dft", "known_error": "On metals with no moment on V to Ni or in an f shell in our tests, it told rightly whether a magnet has a net moment or is an antiferromagnet in 4 of 7, gave moments to 7 of 18 that have no magnetic order, and made weak magnets' moments several times too large. Its competing phases and elements may have used any of our builds. Put on one zero, their energies agreed within 0.13 meV per atom in nine of ten, but about one magnetic run in fifty ended in another state."}, "notes": ["The values leave out spin–orbit coupling."], "values": {"magnetic_order": "none", "kind_of_order_is_decided_in_this_method": true, "net_moment_μB_per_formula_unit": 0.0}, "structure": {"cell": {"a": 7.656, "c": 11.921}, "sites": [["Sc", "4c", 0, 0, 0], ["Sc", "16l", 0.1565, 0.6565, 0.1482], ["Al", "8h", 0.3617, 0.8617, 0], ["Sb", "4a", 0, 0, 0.25]], "relaxed_in": "r²SCAN", "starting_structure": "a calculated one from the Alexandria database"}, "ground_state": {"method": "r²SCAN", "program": "dft", "energy_above_hull_meV_per_atom": 35}, "notes_on_the_results": {"notes": ["No lower state came from starting with parallel or opposed spins."]}}